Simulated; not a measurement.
{"formula": "Ba3In2Ga2Ge4", "space_group": "P-3m1", "property": "relaxed structure and formation energy", "method": {"name": "r²SCAN", "program": "dft", "known_error": "On alloys and other crystals with few anions or none in our tests, it missed measured formation enthalpies by 0.05 eV per atom and volumes by 1.5% on average. Its competing phases and elements may have used any of our builds. Put on one zero, their energies agreed within 0.13 meV per atom in nine of ten, but about one magnetic run in fifty ended in another state."}, "notes": ["The hull is built from a list of measured and predicted phases of these elements, in the same method. Most of those were relaxed by a learned potential and then loosely by DFT, which in a few left the potential's cell as it was.", "The states at the Fermi level are averaged over about 0.1 eV.", "A label such as Ba1 counts that element's sites, in the structure's order.", "Our list of phases has no other structure of this formula, so none was compared."], "caution": "Some of these results are doubtful; see the notes after them.", "structure": {"cell": {"a": 4.437, "c": 18.219}, "sites": [["Ba", "1a", 0, 0, 0], ["Ba", "2c", 0, 0, 0.2806], ["In", "2d", "1/3", "2/3", 0.4423], ["Ga", "2d", "1/3", "2/3", 0.8718], ["Ge", "2d", "1/3", "2/3", 0.1487], ["Ge", "2d", "1/3", "2/3", 0.6033]], "relaxed_in": "r²SCAN", "before_relaxation": {"source": "a calculated one from the Alexandria database", "space_group": "P-3m1", "cell": {"a": 4.489, "c": 18.237}, "sites": [["Ba", "1a", 0, 0, 0], ["Ba", "2c", 0, 0, 0.28], ["In", "2d", "1/3", "2/3", 0.4415], ["Ga", "2d", "1/3", "2/3", 0.8487], ["Ge", "2d", "1/3", "2/3", 0.129], ["Ge", "2d", "1/3", "2/3", 0.6048]]}}, "values": {"formation_energy_eV_per_atom": -0.537, "energy_above_hull_meV_per_atom": 39, "cohesive_energy_eV_per_atom": 3.46, "band_gap_eV": 0.0, "states_at_fermi_level_per_eV_per_atom": 0.31, "unenhanced_sommerfeld_coefficient_mJ_per_K2_per_mol_of_atoms": 0.74, "density_g_per_cm3": 5.73, "volume_Å3_per_atom": 28.23, "magnetic_order": "none", "dimensions_of_bonding": 3, "is_polar": false, "nearest_neighbours_Å": {"Ga–Ge": 2.59, "In–Ge": 2.69, "Ba–Ge": 3.32, "Ba–Ga": 3.47}, "neighbours": {"Ba1": "6 Ga at 3.47 Å and 6 Ge at 3.73 Å", "Ba2": "6 Ge (3 at 3.32 and 3 at 3.51 Å) and 3 Ga at 3.78 Å", "In": "4 Ge (3 at 2.69 and 1 at 2.93 Å) and 3 In at 3.31 Å", "Ga": "3 Ge at 2.59 Å and 6 Ba (3 at 3.47 and 3 at 3.78 Å)", "Ge1": "3 Ga at 2.59 Å and 6 Ba (3 at 3.51 and 3 at 3.73 Å)", "Ge2": "4 In (3 at 2.69 and 1 at 2.93 Å) and 3 Ba at 3.32 Å"}, "shortest_distances_of_other_pairs_Å": {"Ba–In": 3.9}, "lowest_mixture_of_other_formulas": [{"formula": "BaGe2", "space_group": "Pnma", "share_of_atoms": 0.273, "formation_energy_eV_per_atom": -0.631, "structure_is_from": "the Materials Project"}, {"formula": "BaGaGe", "space_group": "P6_3/mmc", "share_of_atoms": 0.273, "formation_energy_eV_per_atom": -0.647, "structure_is_from": "the Materials Project"}, {"formula": "BaIn4", "space_group": "I4/mmm", "share_of_atoms": 0.227, "formation_energy_eV_per_atom": -0.513, "structure_is_from": "the Materials Project"}, {"formula": "BaGa2Ge2", "space_group": "Pnma", "share_of_atoms": 0.227, "formation_energy_eV_per_atom": -0.49, "structure_is_by_analogy": true}], "energy_above_that_mixture_meV_per_atom": 39}, "notes_on_the_results": {"notes": ["DFT reaches this structure both by itself and after a learned potential has taken the relaxation's first steps. No distortion of lower symmetry was looked for, except any that an order of spins or orbitals brings, so the crystal may be unstable against one.", "The crystal's relaxation moved far from the starting structure.", "The formation energy is relative to bcc Ba, tetragonal In, α-Ga and diamond Ge.", "No moments survive from a start with parallel spins."]}, "run_times": {"relaxation_and_ground_state": ["The learned potential PET-MAD, first guess at the structure, which DFT may not use (11 atoms): 12 s on 4 vCPUs (AMD EPYC).", "r²SCAN single point, 5 runs (11 atoms): from 10 s (144 k-points, light settings) to 16 s (363 k-points) on 4 vCPUs (AMD EPYC), summing to 63 s.", "r²SCAN relaxation (11 atoms, 162 k-points, 6 steps): 11 s on 16 vCPUs (AMD EPYC).", "r²SCAN relaxation (11 atoms, 72 k-points, 8 steps): 21 s on 4 vCPUs (AMD EPYC).", "r²SCAN single point with band energies (11 atoms, 225 k-points, bands at 111 k-points): 13 s on 16 vCPUs (AMD EPYC).", "Together these used 13 vCPU-minutes."]}}